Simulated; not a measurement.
{"series": "Capture at the (-1/-2) level of defects on a site of Hf in hafnon, HfSiO₄", "what_changes": "the atom that is put in", "about": "These values are gathered from the members' own records, and the series may have further members that aren't given here. A pair of members is compared in the methods that have both. The methods disagree on it if two put it in opposite orders, each by more than any stated margin, and it's otherwise too close to tell if one is within that margin. Signs are counted likewise. A percentage is null where the mean size is within the margin. Agreement between methods doesn't show that they're right.", "quantities": [{"quantity": "the level above the valence band, in eV", "methods_and_checks": ["DFT, in supercells of 120 to 224 sites, with the screened hybrid HSE06, r²SCAN with 1/ε∞ of exact exchange (DD-r²SCAN), the middle-range hybrid HISS and plain r²SCAN. Each has its own band edges and its own curves, along the line between the two charges' minima. A small v is a vacancy. HSE06's levels passed their lab check, missing 55 measured ones, mostly in Si, Ge and GaN, by 0.13 eV on average (10% of the gap), while HISS's and r²SCAN's failed it. HSE06's differences within a host missed by 0.14 eV, nearly their own mean size, its only three in oxides were about 0.4 eV too shallow, and no gate oxide or silicon nitride was checked."], "members": [{"member": "v_Hf", "note": "-1 is never the stable charge. Its own record has further notes.", "HSE06": 1.56, "DD-r²SCAN": 2.39, "HISS": 2.22}, {"member": "Si_Hf", "HSE06": 5.38, "DD-r²SCAN": 6.44, "HISS": 6.28, "r²SCAN": 4.75}, {"member": "Ti_Hf", "note": "Its own record has further notes.", "HSE06": 6.37, "DD-r²SCAN": 6.94, "HISS": 6.88, "r²SCAN": 5.58}, {"member": "V_Hf", "HSE06": 5.16, "DD-r²SCAN": 5.68, "HISS": 5.63, "r²SCAN": 4.45}, {"member": "Mn_Hf", "HSE06": 2.95, "DD-r²SCAN": 3.41, "HISS": 3.32, "r²SCAN": 2.54}, {"member": "Fe_Hf", "HSE06": 4.03, "DD-r²SCAN": 4.83, "HISS": 4.3, "r²SCAN": 3.61}, {"member": "Co_Hf", "note": "Its own record has further notes.", "HSE06": 2.52, "DD-r²SCAN": 3.08, "HISS": 2.77, "r²SCAN": 2.14}, {"member": "Ni_Hf", "note": "Its own record has further notes.", "HSE06": 1.65, "DD-r²SCAN": 2.07, "HISS": 1.85, "r²SCAN": 1.31}, {"member": "Cu_Hf", "note": "Its own record has further notes.", "DD-r²SCAN": 2.14, "HISS": 1.77, "r²SCAN": 1.39}, {"member": "Zn_Hf", "note": "-1 is never the stable charge. Its own record has further notes.", "DD-r²SCAN": 1.82, "HISS": 1.6}, {"member": "Ge_Hf", "note": "-1 is never the stable charge.", "HSE06": 3.86, "DD-r²SCAN": 4.72, "HISS": 4.48, "r²SCAN": 3.17}, {"member": "Sn_Hf", "note": "-1 is never the stable charge.", "HSE06": 5.05, "DD-r²SCAN": 5.92, "HISS": 5.79, "r²SCAN": 4.34}]}, {"quantity": "the mean of the two charges' relaxation energies, in eV", "methods_and_checks": ["DFT, in supercells of 120 to 224 sites, with the screened hybrid HSE06, r²SCAN with 1/ε∞ of exact exchange (DD-r²SCAN), the middle-range hybrid HISS and plain r²SCAN. Each has its own band edges and its own curves, along the line between the two charges' minima. A small v is a vacancy. These missed their lab check: 20 in HSE06, mostly in GaN, were too large by 0.17 eV on average (53% of their mean), as an offset and not a factor, though changes within a host were good to 28%."], "members": [{"member": "v_Hf", "note": "-1 is never the stable charge. Its own record has further notes. r²SCAN's rests on an extended curve.", "HSE06": 1.3, "DD-r²SCAN": 1.54, "HISS": 1.64, "r²SCAN": 0.72}, {"member": "Si_Hf", "HSE06": 1.57, "HISS": 1.67}, {"member": "Ti_Hf", "note": "Its own record has further notes. r²SCAN's rests on an extended curve.", "HSE06": 1.15, "DD-r²SCAN": 1.23, "HISS": 1.26, "r²SCAN": 0.97}, {"member": "V_Hf", "HSE06": 1.25, "DD-r²SCAN": 1.3, "HISS": 1.32, "r²SCAN": 1.16}, {"member": "Mn_Hf", "HSE06": 1.31, "DD-r²SCAN": 1.4, "r²SCAN": 1.16}, {"member": "Fe_Hf", "HSE06": 0.91, "DD-r²SCAN": 0.97, "HISS": 1.0, "r²SCAN": 0.81}, {"member": "Co_Hf", "note": "Its own record has further notes.", "HSE06": 0.98, "HISS": 1.09, "r²SCAN": 0.84}, {"member": "Ni_Hf", "note": "Its own record has further notes.", "DD-r²SCAN": 0.91, "HISS": 0.94, "r²SCAN": 0.88}, {"member": "Cu_Hf", "note": "Its own record has further notes.", "HSE06": 1.15, "HISS": 1.27, "r²SCAN": 0.97}, {"member": "Zn_Hf", "note": "-1 is never the stable charge. Its own record has further notes.", "HSE06": 1.07, "DD-r²SCAN": 1.33, "HISS": 1.41}, {"member": "Ge_Hf", "note": "-1 is never the stable charge.", "HSE06": 1.39, "DD-r²SCAN": 1.58, "HISS": 1.6, "r²SCAN": 1.31}, {"member": "Sn_Hf", "note": "-1 is never the stable charge.", "HSE06": 1.29, "HISS": 1.42, "r²SCAN": 1.21}]}, {"quantity": "the classical barrier to capturing an electron, in eV, where the level is in the gap and the curves give one under 2.5", "methods_and_checks": ["DFT, in supercells of 120 to 224 sites, with the screened hybrid HSE06, r²SCAN with 1/ε∞ of exact exchange (DD-r²SCAN), the middle-range hybrid HISS and plain r²SCAN. Each has its own band edges and its own curves, along the line between the two charges' minima. A small v is a vacancy. These missed their lab check: half of 16 in HSE06 were 0.12 to 2.3 eV where the measured activation energy is under 0.09, so a high one doesn't show that the real capture is slow."], "members": [{"member": "v_Hf", "note": "-1 is never the stable charge. Its own record has further notes. HSE06's is over 2.5."}, {"member": "Si_Hf", "HSE06": 0.03, "DD-r²SCAN": 0.07, "HISS": 0.02, "r²SCAN": 0.0}, {"member": "Ti_Hf", "note": "Its own record has further notes. HSE06's, DD-r²SCAN's, HISS's and r²SCAN's rest on an extended curve.", "HSE06": 0.02, "DD-r²SCAN": 0.02, "HISS": 0.0, "r²SCAN": 0.07}, {"member": "V_Hf", "note": "HSE06's, DD-r²SCAN's, HISS's and r²SCAN's rest on an extended curve.", "r²SCAN": 0.03}, {"member": "Mn_Hf", "note": "r²SCAN's rests on an extended curve."}, {"member": "Fe_Hf"}, {"member": "Co_Hf", "note": "Its own record has further notes. HSE06's is over 2.5."}, {"member": "Ni_Hf", "note": "Its own record has further notes. HSE06's is over 2.5."}, {"member": "Cu_Hf", "note": "Its own record has further notes. HSE06's is over 2.5."}, {"member": "Zn_Hf", "note": "-1 is never the stable charge. Its own record has further notes. HSE06's is over 2.5."}, {"member": "Ge_Hf", "note": "-1 is never the stable charge."}, {"member": "Sn_Hf", "note": "-1 is never the stable charge.", "r²SCAN": 0.04}]}, {"quantity": "the classical barrier to capturing a hole, in eV, where the level is in the gap and the curves give one under 2.5", "methods_and_checks": ["DFT, in supercells of 120 to 224 sites, with the screened hybrid HSE06, r²SCAN with 1/ε∞ of exact exchange (DD-r²SCAN), the middle-range hybrid HISS and plain r²SCAN. Each has its own band edges and its own curves, along the line between the two charges' minima. A small v is a vacancy. These missed their lab check: half of 16 in HSE06 were 0.12 to 2.3 eV where the measured activation energy is under 0.09, so a high one doesn't show that the real capture is slow."], "members": [{"member": "v_Hf", "note": "-1 is never the stable charge. Its own record has further notes. HSE06's, DD-r²SCAN's, HISS's and r²SCAN's rest on an extended curve.", "HSE06": 0.04, "r²SCAN": 0.03}, {"member": "Si_Hf", "note": "HSE06's is over 2.5. r²SCAN's rests on an extended curve."}, {"member": "Ti_Hf", "note": "Its own record has further notes. HSE06's is over 2.5."}, {"member": "V_Hf", "note": "HSE06's is over 2.5."}, {"member": "Mn_Hf", "note": "DD-r²SCAN's rests on an extended curve."}, {"member": "Fe_Hf", "note": "HSE06's is over 2.5."}, {"member": "Co_Hf", "note": "Its own record has further notes. HSE06's, DD-r²SCAN's, HISS's and r²SCAN's rest on an extended curve."}, {"member": "Ni_Hf", "note": "Its own record has further notes. DD-r²SCAN's and r²SCAN's rest on an extended curve."}, {"member": "Cu_Hf", "note": "Its own record has further notes. HSE06's, DD-r²SCAN's, HISS's and r²SCAN's rest on an extended curve.", "HSE06": 0.02, "HISS": 0.08, "r²SCAN": 0.07}, {"member": "Zn_Hf", "note": "-1 is never the stable charge. Its own record has further notes. HSE06's and HISS's rest on an extended curve.", "HSE06": 0.01, "HISS": 0.02}, {"member": "Ge_Hf", "note": "-1 is never the stable charge."}, {"member": "Sn_Hf", "note": "-1 is never the stable charge. HSE06's is over 2.5."}]}]}